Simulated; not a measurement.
{"film": "amorphous SiBCN with 8% H", "guest": "Cs", "method": "Plane-wave PAW DFT in our DFT code, at Γ, in fixed periodic cells with one added atom of the guest. Many starts were proposed by a learned potential, and r²SCAN found every structure here, with a cutoff of 330 eV, coarse grids and a held total spin. Energies are single points at those structures, with a free spin and the program's search for lower electronic states, in r²SCAN, r²SCAN+rVV10 and PBEsol at 570 eV, and in HSE06 and DD-PBE0 at 510 eV. (The cutoffs are smooth, and the program's warnings quote their upper ends, 10% higher.) Another method may prefer another site, spin or path than r²SCAN's. DD-PBE0 is PBE0 with 1/ε∞ of exact exchange, here 0.27. A full shell with a wide gap was tested for a magnetic state only in r²SCAN. There is no spin–orbit coupling, and no thermal or zero-point term. A cell's highest filled and lowest empty Kohn–Sham levels are given where they lie at the guest, shifted for its images, which can put them outside the gap.", "cells": "The film is modelled by 5 periodic cells, with no surface, which were chosen from 12 for a low energy and a wide gap. Each was built from chosen groups, with no dangling bond, by Wooten, Winer and Weaire's bond switching on our own rough springs, at a chosen 2.3 g/cm³, so its chemistry is assumed, and a deposited film has more defects. The learned potential PET-MAD-S 1.6 then relaxed each, with or without a brief anneal, and kept whichever of 20 or more local disturbances lowered it, and r²SCAN+rVV10 relaxed it to zero stress. This record uses 3 of them. Once relaxed, the first has a threefold Si, a twofold B and two threefold C, and the second a twofold N.", "check_against_measurements": "We found no measured energy of solution or charge level to check these against. Ten ions' bonds in silica, two silicate glasses and As₂Se₃ were a mean of 3.7% from those in X-ray absorption, and mostly too long, which missed our mark of 3%. The measured ions have compensating charges nearby, which these lack, and six are in a glass of another composition.", "known_errors": "Cells scatter by a median 0.14 eV, and in 10 trials another seed's first search moved the stablest energy by a mean of 0.15 eV (each about 6% of a typical one), and at worst by 0.65 eV. In cells four times as large, 9 energies at charge +1 moved by a mean of 0.02 eV (about 1%), 16 at +2 by 0.10 eV (2%), and 10 at higher charges by 0.25 eV (5%), and at worst by 0.53 eV. About a tenth of charged sites have a potential that is centred away from the guest, and can be further off. VASP's r²SCAN, at the same structures, differed from 21 energies of solution by a mean of 0.04 eV (1.5%). A search twice as hard found a site over 0.1 eV lower for 16 of 81 charges, and ended that much higher for 3. Real films have rarer and deeper sites, and other defects, than a few small cells do, and their density may differ.", "film_alone": {"atoms_in_a_cell": {"Si": 28, "B": 24, "N": 54, "C": 8, "H": 10}, "density_g_per_cm3": 2.4, "r²SCAN_permittivity_at_Γ_as_a_median_of_three_cells": {"static": 6.78, "optical": 3.76}, "gap_at_Γ_eV": {"r²SCAN": 2.57, "r²SCAN+rVV10": 2.55, "PBEsol": 2.1, "HSE06": 3.32, "DD-PBE0": 4.23}, "flaws_summed_over_these_cells": {"Si with 3 bonds": 1, "Si with 5 bonds": 1, "B with 2 bonds": 1, "N with 4 bonds": 4, "C with 3 bonds": 2, "N with 2 bonds": 1, "B with 4 bonds": 2}}, "definitions": "An energy of solution is that of moving one atom from its own crystal (bcc Cs, relaxed in each semilocal method on a dense mesh), or from the vacuum, to the lowest site found in a cell. Any electrons go to or from the middle of that method's gap. A real contact sets another Fermi level, and each eV higher adds the charge × 1 eV, so a negative energy needn't mean that the metal dissolves. A charge is the whole cell's, and needn't be the guest's oxidation state. Its images are corrected by Kumagai and Oba's scheme. Charges from 0 to +1 were tried. A learned potential relaxed over 100 starts in a cell, in its voids and its bonds, and at each charge r²SCAN relaxed the lowest few and some others. The guest replaces no atom, so a slow reaction with the film could end lower. A charge has values only if r²SCAN leaves no loose electron, hole or spin in the film in at least half of the cells, though the film's own bonds may take up or give a pair of electrons. A level under 0 or over the gap lies in a band. Two of the film's atoms count as bonded up to 0.33 Å over their covalent radii's sum, unless both are Si, Ge, B or P and they share two or more N, O or C neighbours. A bond is listed as broken or made only if their distance also changes by over 0.5 Å, and a metal's contacts with metals, Si or Ge aren't listed.", "stablest_charge_at_mid-gap": {"r²SCAN": "+1", "r²SCAN+rVV10": "+1", "PBEsol": "+1", "HSE06": "+1", "DD-PBE0": "+1"}, "its_mean_energy_of_solution_eV": {"from_its_crystal": {"r²SCAN": -1.98, "r²SCAN+rVV10": -2.33, "PBEsol": -1.77}, "from_the_free_atom": {"r²SCAN": -2.65, "r²SCAN+rVV10": -3.1, "PBEsol": -2.55, "HSE06": -2.46, "DD-PBE0": -2.51}}, "references'_moments_μB": {"the_free_atom": 1.0}, "methods_agree_on": {"the_sign_from_its_crystal": true, "the_sign_from_the_free_atom": true}, "by_charge": {"+1": {"mean_from_its_crystal_eV": {"r²SCAN": -1.98, "r²SCAN+rVV10": -2.33, "PBEsol": -1.77}, "mean_from_the_free_atom_eV": {"r²SCAN": -2.65, "r²SCAN+rVV10": -3.1, "PBEsol": -2.55, "HSE06": -2.46, "DD-PBE0": -2.51}, "r²SCAN_lowest_sites": {"cell 1": {"from_its_crystal_eV": -1.96, "charge_correction_in_that_eV": 0.31, "film's_bonds_changed": {"made": {"B–N": 1}}, "neighbours_Å": "N 3.15, N 3.20, N 3.35, N 3.37, B 3.38, N 3.54, Si 3.88", "guest's_Bader_charge_e": 0.87, "cell's_moment_μB": 0, "atoms_within_3.6_Å_of_the_guest_xyz": "N 1.85 2.49 0.51; N 0.74 -1.02 2.94; H -0.19 -1.43 2.97; N 1.93 -2.08 -1.78; N -2.58 0.12 -2.16; B 1.83 1.10 -2.62; B 1.78 -1.83 2.31; B -1.99 -1.17 -2.58; N 2.90 0.89 -1.68; N -3.33 -1.22 0.10; H 0.27 -3.08 1.75; N 1.26 -3.00 1.53"}, "cell 2": {"from_its_crystal_eV": -1.91, "charge_correction_in_that_eV": 0.2, "film's_bonds_changed": {"broken": {"Si–N": 6, "B–N": 1}, "made": {"Si–N": 7, "B–N": 1}}, "neighbours_Å": "H 3.06, N 3.11, N 3.15, N 3.25, N 3.26, N 3.44, N 3.46, N 3.49, N 3.59, N 3.71", "guest's_Bader_charge_e": 0.86, "cell's_moment_μB": 0, "atoms_within_3.6_Å_of_the_guest_xyz": "H 0.77 -2.83 -0.88; N -1.03 0.60 2.87; N 1.46 0.49 -2.74; N -1.07 0.89 -2.93; N -2.59 -0.90 -1.77; B 0.27 1.29 -3.11; N -1.14 3.02 -1.18; N 0.52 -3.42 -0.09; N -0.32 3.14 1.43; N -0.30 -2.31 2.60; Si -0.09 -0.78 3.40; N -3.17 1.35 -1.01"}, "cell 3": {"from_its_crystal_eV": -2.06, "charge_correction_in_that_eV": 0.39, "film's_bonds_changed": "none", "neighbours_Å": "H 3.04, H 3.29, N 3.34, N 3.62, N 3.65", "guest's_Bader_charge_e": 0.91, "cell's_moment_μB": 0, "atoms_within_3.6_Å_of_the_guest_xyz": "H -0.80 2.92 -0.30; H -0.87 1.52 -2.79; N 2.95 -0.50 1.49; H 0.05 0.10 3.38; N 0.89 0.68 3.35"}}}}, "charges_with_no_value": {"0": "In r²SCAN much of the spin lies in the film, away from the guest, in most or all of the cells."}, "doubts": ["Some of these results are doubtful; see the notes after them."], "notes_on_the_results": {"doubts": ["At charge +1 in cell 1, the guest binds to or undoes a flaw of the cell's own (B with 2 bonds), which may hold some of the charge, and may be rarer in a real film.", "At charge +1 in cell 1, the film ends 0.06 eV lower in r²SCAN once the guest is taken out again, and that gain isn't counted.", "At charge +1 in cell 2, the film ends 2.77 eV lower in r²SCAN once the guest is taken out again, and that gain isn't counted.", "At charge +1, the cells' sites rank quite differently in PBEsol than in r²SCAN, so the mean there is probably too high, and its levels unsure."]}, "run_times": ["the guest's starting places, by geometry alone, 3 runs: 15 to 20 s each on 4 vCPUs (AMD EPYC 9755).", "relaxations with a learned potential, and not DFT, 12 runs (125 atoms): 6 to 39 s each on one shared H100.", "relaxations at each charge, in r²SCAN at the searches' cutoff, in our DFT code, 3 runs (125 atoms): 44 to 64 s each on one H100.", "single points in r²SCAN, then r²SCAN+rVV10, then PBEsol, with the search for lower states, in our DFT code, 6 runs (124 to 125 atoms): 41 to 117 s each on 8 vCPUs (AMD EPYC, AMD EPYC 9755).", "single points in HSE06, then DD-PBE0, with the search for lower states, in our DFT code, 3 runs (124 atoms): 13 to 15 s each on one H200.", "relaxations of the film with the guest taken out, in r²SCAN at the searches' cutoff, in our DFT code, 3 runs (124 atoms): 64 to 71 s each on 4 vCPUs (AMD EPYC 9755).", "single points in r²SCAN, with the search for lower states, in our DFT code, 2 runs (124 atoms): 48 to 69 s each on 8 vCPUs (AMD EPYC 9755).", "single points in HSE06, then DD-PBE0, with the search for lower states, in our DFT code, 3 runs (125 atoms): 15 s each on one H100.", "the free atom in r²SCAN, in our DFT code (1 atoms): 30 s on 8 vCPUs (AMD EPYC).", "the free atom in r²SCAN+rVV10, in our DFT code (1 atoms): 37 s on 8 vCPUs (AMD EPYC).", "the free atom in PBEsol, in our DFT code (1 atoms): 22 s on 8 vCPUs (AMD EPYC).", "the free atom in HSE06, in our DFT code (1 atoms): 32 s on 8 vCPUs (AMD EPYC).", "the free atom in DD-PBE0, in our DFT code (1 atoms): 49 s on 8 vCPUs (AMD EPYC 9755).", "the guest's own crystal, relaxed in r²SCAN, in our DFT code (1 atoms): 26 s on 8 vCPUs (AMD EPYC).", "the guest's own crystal, relaxed in r²SCAN+rVV10, in our DFT code (1 atoms): 19 s on 8 vCPUs (AMD EPYC).", "the guest's own crystal, relaxed in PBEsol, in our DFT code (1 atoms): 12 s on 8 vCPUs (AMD EPYC)."]}